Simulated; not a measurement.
{"formula": "VPd6Sn", "space_group": "P4/mmm", "property": "electric field gradients and quadrupole couplings", "method": {"name": "r²SCAN", "program": "our DFT code", "known_error": "In our tests on 74 crystals, none a known magnet or with a U, 83 quadrupole couplings lay typically 10% from the measured ones, but small ones can be far off, and in four salts with nearly degenerate d orbitals Fe's Mössbauer splittings were mostly 1.6 to 3 times too large."}, "notes": ["The gradients are for atoms at rest. Vzz is the tensor's principal value of largest size. A coupling is the size of eQVzz/h, for the isotope's tabulated quadrupole moment Q (Stone, IAEA, INDC(NDS)-0833, 2021). A site's number counts its element's sites in the structure's order.", "Spin–orbit coupling is left out, which can move the gradients at and beside Sn. In our tests it moved some heavy elements' by next to nothing, and Bi's in Bi₂Se₃ by over half.", "The gradients are those of the magnetic state, whose order, uneven filling of the orbitals or slight distortion can give a site a gradient or an asymmetry that the structure's symmetry forbids. Where it makes a site's atoms differ, the largest is given. An NQR line leaves out the hyperfine field of that order, which would split it.", "The remaining notes are on the crystal's structure and ground state.", "r²SCAN can give a metal moments that are too large, or that the real one lacks, and can choose the wrong order."], "caution": "Some of these results are doubtful; see the notes after them.", "values": {"sites": {"V": {"Vzz_1e21_V_per_m2": -2.16, "asymmetry": 0.0, "Vzz_axis": "along c", "isotope": "51V", "quadrupole_coupling_size_MHz": 2.71, "highest_NQR_line_MHz": 0.582}, "Pd1": {"Vzz_1e21_V_per_m2": -7.48, "asymmetry": 0.0, "isotope": "105Pd", "quadrupole_coupling_size_MHz": 119, "highest_NQR_line_MHz": 35.8}, "Pd2": {"Vzz_1e21_V_per_m2": -8.06, "asymmetry": 0.0, "isotope": "105Pd", "quadrupole_coupling_size_MHz": 129, "highest_NQR_line_MHz": 38.6}, "Pd3": {"Vzz_1e21_V_per_m2": -7.91, "asymmetry": 0.03, "isotope": "105Pd", "quadrupole_coupling_size_MHz": 126, "highest_NQR_line_MHz": 37.9}, "Sn": {"Vzz_1e21_V_per_m2": 1.04, "asymmetry": 0.0}}}, "structure": {"cell": {"a": 3.943, "c": 7.871}, "sites": [["V", "1a", 0, 0, 0], ["Pd", "1c", 0.5, 0.5, 0], ["Pd", "1d", 0.5, 0.5, 0.5], ["Pd", "4i", 0, 0.5, 0.2408], ["Sn", "1b", 0, 0, 0.5]], "relaxed_in": "r²SCAN", "starting_structure": "a calculated one from the Alexandria database"}, "ground_state": {"method": "r²SCAN", "program": "our DFT code", "energy_above_hull_meV_per_atom": 3, "magnetic_order": "antiferromagnetic"}, "notes_on_the_results": {"notes": ["By Löwdin's projections, V's d orbitals hold 3.64 electrons, and dxy + dx²−y² − (dxz + dyz)/2 − dz² is −0.13, with z along the axis of Vzz. These counts move charge from anions to cations, so they compare only between sites with like neighbours, and to about 0.03 electron. A positive imbalance makes Vzz more positive, but uneven p orbitals, which aren't counted, often outweigh it.", "The gradient at Pd1, Pd2 and Pd3 is what is left of large parts that cancel. In our repeats of gradients over 0.3 × 10²¹ V/m² that passed our other checks, our DFT code's and VASP's sizes differed by over a quarter at 3 of 36 sites of Pd and 12 of 55 of Pt.", "At Pd1, Pd2, Pd3 and Sn, a coarser mesh of k-points may change the gradient by up to a quarter, or by 0.04 × 10²¹ V/m² where it is small."]}, "run_times": {"this_property": ["Our DFT code, r²SCAN single point with electric field gradients, 2 runs (16 atoms, spin-polarised): 62 s (392 k-points) and 2.0 min (768 k-points) on 16 vCPUs (AMD EPYC).", "Our DFT code, r²SCAN single point (16 atoms, 392 k-points, spin-polarised): 65 s on 16 vCPUs (AMD EPYC).", "Together these used 66 vCPU-minutes."]}}